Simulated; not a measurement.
{"material": "Mg(0001) on Ti-ended Ti₂SC(0001) (211 MAX structure)", "family": "metal films on conducting carbides and nitrides", "design": {"metal": "Mg(0001)", "substrate": "Ti2SC(0001):Ti"}, "interface": "Mg(0001) on Ti-ended Ti₂SC(0001) (211 MAX structure)", "metal_structure": "hcp", "model": "A clean film on a clean face, at 0 K. It is strained to a common cell with at least six of its atoms to a layer, and never to a smaller one or a multiple of that, even where the two lattices match, so it usually meets the face at many different sites. The work of adhesion is the work to part them, or twice the metal's surface energy if that is less. The contact angle follows from it by the Young–Dupré equation.", "method": "r²SCAN+rVV10 with PAW at 450 eV, in the DFT code. The learned potential PET-MAD searched for the face's reconstruction and the film's placing, and DFT relaxed the lowest that it found, with the ceramic's lower half held and the film's outer layers rigid. There is no dipole correction. Each material's crystal and surface energy, and an insulator's band edges, were calculated once beforehand, and aren't among this design's timed runs.", "check_against_measurements": {"summary": "The work of adhesion was compared with published wetting, mostly read at second hand (Samsonov 1980, Xiao 1996, Nicholas 1998, Frage 2002, and others). Nearly all is of liquid drops, whose works were divided by 0.78, the median ratio of the liquids' measured tensions to the calculated surface energies. Only six pairs on these crystals were scored, too few for a verdict. Changes between Ag, Cu, Co and Ni on TiN were 0.89 J/m² off, against 1.68 for predicting none. The one change of substrate was 2.7 J/m² off, against a single doubtful angle for Co on ZrN, so the least change is supported only for a change of metal. On TiN and TiC, Ag, Cu, Co and Sn came out 0.5 to 1.2 J/m² too high. Pairs that reacted in the laboratory or were disputed were left out, though some are allowed here, such as Co on TiC. The angle was not scored, and the height is unchecked. Those six are all on the rock salt structure. Two that were found later, Cu on Mo₂C and Ag on Ti₂SnC, were missed by 0.1 and 0.2 J/m². The second was calculated to wet fully, so its value is just twice silver's surface energy. The other structures are unchecked, as are films of Sb, Bi and compounds.", "properties": {"work of adhesion": {"bar": "missed, with an error in a change of 1.30 J/m² where at most 0.45 was allowed, on 4 independent changes where 8 were needed", "least_change_taken_as_resolved": "1.5 J/m²"}}}, "warnings": ["This face's ending names its highest atoms, or an ionic crystal's highest cation, which needn't make up its whole outer plane."], "work_of_adhesion_J_per_m2": 1.33, "work_to_part_J_per_m2": 2.58, "work_to_part_before_sides_relax_J_per_m2": 2.66, "work_to_part_by_PET_MAD_J_per_m2": 2.47, "given_back_as_sides_relax_J_per_m2": {"film": 0.06, "ceramic": 0.02}, "contact_angle_degrees": 0, "metal_surface_energy_J_per_m2": 0.66, "ceramic_surface_energy_mean_of_both_faces_J_per_m2": 2.76, "first_layer_above_highest_ceramic_atom_angstrom": 2.61, "first_layer_to_nearest_ceramic_atom": {"Mg–S": {"least_angstrom": 6.61, "mean_angstrom": 6.63, "film_atoms": 7, "film_atoms_near_the_least": 7, "near_means_within_angstrom": 0.35}, "Mg–Ti": {"least_angstrom": 2.86, "mean_angstrom": 2.95, "film_atoms": 7, "film_atoms_near_the_least": 7, "near_means_within_angstrom": 0.35}, "Mg–C": {"least_angstrom": 3.68, "mean_angstrom": 3.85, "film_atoms": 7, "film_atoms_near_the_least": 7, "near_means_within_angstrom": 0.35}}, "in_the_top_angstrom_of_a_cell_of_the_bare_face": "1 Ti", "area_angstrom2": 61.9, "film_principal_strains": [0.0036, 0.0036], "angle_as_laid_between_film_shortest_in_plane_bond_and_face_shortest_repeat_degrees": 21.8, "k_mesh": [4, 4, 1], "crystals": ["Ti₂SC is indexed in P63/mmc, with a = 3.195 Å, c = 11.201 Å, as DFT relaxed it. It started from the Crystallography Open Database's entry 9008971, which PET-MAD relaxed first."], "structure_relaxed_by_PET_MAD": {"cell_angstrom": [[1.598, -8.302, 0.0], [7.989, -2.767, 0.0], [0.0, 0.0, 30.825]], "elements": ["S", "S", "S", "S", "S", "S", "S", "Ti", "Ti", "Ti", "Ti", "Ti", "Ti", "Ti", "C", "C", "C", "C", "C", "C", "C", "Ti", "Ti", "Ti", "Ti", "Ti", "Ti", "Ti", "S", "S", "S", "S", "S", "S", "S", "Ti", "Ti", "Ti", "Ti", "Ti", "Ti", "Ti", "C", "C", "C", "C", "C", "C", "C", "Ti", "Ti", "Ti", "Ti", "Ti", "Ti", "Ti", "Mg", "Mg", "Mg", "Mg", "Mg", "Mg", "Mg", "Mg", "Mg", "Mg", "Mg", "Mg", "Mg", "Mg", "Mg", "Mg", "Mg", "Mg", "Mg", "Mg", "Mg", "Mg", "Mg", "Mg", "Mg", "Mg", "Mg", "Mg"], "positions_angstrom": [[6.39, -7.38, 5.5], [3.195, -7.38, 5.5], [4.793, -4.612, 5.5], [1.597, -4.612, 5.5], [3.195, -1.845, 5.5], [7.988, -4.612, 5.5], [7.988, -10.147, 5.5], [4.792, -6.457, 7.004], [1.597, -6.457, 7.004], [3.194, -3.69, 7.004], [7.988, -6.457, 7.004], [1.597, -0.922, 7.004], [6.39, -3.69, 7.004], [6.39, -9.224, 7.004], [7.988, -8.302, 8.258], [4.793, -8.302, 8.258], [6.391, -5.534, 8.258], [3.195, -5.534, 8.258], [4.793, -2.767, 8.258], [1.597, -2.767, 8.258], [9.586, -11.069, 8.258], [6.391, -7.38, 9.351], [3.196, -7.38, 9.351], [4.793, -4.612, 9.351], [1.598, -4.612, 9.351], [3.196, -1.845, 9.351], [7.989, -4.612, 9.351], [7.989, -10.147, 9.351], [4.789, -6.461, 11.055], [1.596, -6.457, 11.055], [3.196, -3.694, 11.055], [7.988, -6.458, 11.058], [1.594, -0.926, 11.057], [6.39, -3.694, 11.057], [6.389, -9.227, 11.053], [6.386, -7.381, 12.747], [3.181, -7.38, 12.755], [4.795, -4.625, 12.756], [1.603, -4.607, 12.755], [3.19, -1.851, 12.747], [7.985, -4.616, 12.751], [7.988, -10.149, 12.748], [7.973, -8.289, 13.883], [4.778, -8.326, 13.882], [6.378, -5.554, 13.904], [3.195, -5.537, 13.915], [4.811, -2.769, 13.88], [1.612, -2.772, 13.902], [-0.013, 0.015, 13.9], [4.775, -6.523, 14.95], [1.552, -6.411, 14.952], [3.252, -3.677, 14.956], [7.999, -6.438, 14.963], [1.555, -0.932, 14.961], [6.406, -3.717, 14.965], [6.382, -9.232, 14.95], [7.327, -7.824, 17.5], [5.485, -2.533, 17.5], [4.977, -5.509, 17.607], [4.622, -9.126, 17.506], [2.163, -4.016, 17.579], [10.247, -9.998, 17.594], [7.939, -4.658, 17.478], [6.812, -6.113, 20.15], [6.333, -9.277, 20.165], [4.227, -4.087, 20.17], [3.881, -7.292, 20.167], [1.746, -2.143, 20.144], [9.28, -8.157, 20.159], [7.229, -2.985, 20.147], [7.465, -7.838, 22.762], [5.411, -2.698, 22.762], [4.954, -5.861, 22.762], [4.498, -9.024, 22.762], [2.444, -3.884, 22.762], [9.976, -9.814, 22.762], [7.922, -4.675, 22.762], [6.78, -6.125, 25.325], [6.324, -9.287, 25.325], [4.27, -4.148, 25.325], [3.813, -7.311, 25.325], [1.759, -2.171, 25.325], [9.291, -8.101, 25.325], [7.237, -2.962, 25.325]]}, "structure_relaxed_by_DFT": {"cell_angstrom": [[1.598, -8.302, 0.0], [7.989, -2.767, 0.0], [0.0, 0.0, 30.825]], "elements": ["S", "S", "S", "S", "S", "S", "S", "Ti", "Ti", "Ti", "Ti", "Ti", "Ti", "Ti", "C", "C", "C", "C", "C", "C", "C", "Ti", "Ti", "Ti", "Ti", "Ti", "Ti", "Ti", "S", "S", "S", "S", "S", "S", "S", "Ti", "Ti", "Ti", "Ti", "Ti", "Ti", "Ti", "C", "C", "C", "C", "C", "C", "C", "Ti", "Ti", "Ti", "Ti", "Ti", "Ti", "Ti", "Mg", "Mg", "Mg", "Mg", "Mg", "Mg", "Mg", "Mg", "Mg", "Mg", "Mg", "Mg", "Mg", "Mg", "Mg", "Mg", "Mg", "Mg", "Mg", "Mg", "Mg", "Mg", "Mg", "Mg", "Mg", "Mg", "Mg", "Mg"], "positions_angstrom": [[6.39, -7.38, 5.5], [3.195, -7.38, 5.5], [4.793, -4.612, 5.5], [1.597, -4.612, 5.5], [3.195, -1.845, 5.5], [7.988, -4.612, 5.5], [7.988, -10.147, 5.5], [4.792, -6.457, 7.004], [1.597, -6.457, 7.004], [3.194, -3.69, 7.004], [7.988, -6.457, 7.004], [1.597, -0.922, 7.004], [6.39, -3.69, 7.004], [6.39, -9.224, 7.004], [7.988, -8.302, 8.258], [4.793, -8.302, 8.258], [6.391, -5.534, 8.258], [3.195, -5.534, 8.258], [4.793, -2.767, 8.258], [1.597, -2.767, 8.258], [9.586, -11.069, 8.258], [6.391, -7.38, 9.351], [3.196, -7.38, 9.351], [4.793, -4.612, 9.351], [1.598, -4.612, 9.351], [3.196, -1.845, 9.351], [7.989, -4.612, 9.351], [7.989, -10.147, 9.351], [4.79, -6.459, 11.046], [1.597, -6.455, 11.046], [3.196, -3.692, 11.046], [7.988, -6.456, 11.052], [1.594, -0.924, 11.051], [6.392, -3.692, 11.051], [6.39, -9.225, 11.045], [6.391, -7.382, 12.731], [3.183, -7.381, 12.736], [4.797, -4.622, 12.736], [1.602, -4.603, 12.735], [3.193, -1.844, 12.731], [7.986, -4.614, 12.733], [7.985, -10.148, 12.732], [7.978, -8.29, 13.868], [4.781, -8.319, 13.868], [6.383, -5.551, 13.881], [3.196, -5.534, 13.882], [4.809, -2.77, 13.867], [1.61, -2.768, 13.88], [-0.012, 0.014, 13.881], [4.775, -6.506, 14.914], [1.568, -6.413, 14.918], [3.244, -3.682, 14.919], [7.998, -6.44, 14.933], [1.564, -0.929, 14.931], [6.407, -3.713, 14.933], [6.386, -9.229, 14.923], [7.451, -7.896, 17.499], [5.361, -2.605, 17.5], [5.009, -5.61, 17.623], [4.622, -8.993, 17.504], [2.241, -3.973, 17.591], [10.153, -9.976, 17.608], [7.954, -4.664, 17.465], [6.839, -6.121, 20.132], [6.338, -9.272, 20.159], [4.23, -4.097, 20.165], [3.874, -7.28, 20.163], [1.758, -2.114, 20.126], [9.295, -8.145, 20.161], [7.214, -2.99, 20.13], [7.468, -7.831, 22.732], [5.414, -2.691, 22.732], [4.957, -5.854, 22.732], [4.501, -9.017, 22.732], [2.446, -3.877, 22.732], [9.979, -9.807, 22.732], [7.924, -4.668, 22.732], [6.783, -6.118, 25.294], [6.327, -9.28, 25.294], [4.272, -4.141, 25.294], [3.816, -7.304, 25.294], [1.762, -2.164, 25.294], [9.294, -8.094, 25.294], [7.24, -2.955, 25.294]]}, "work_of_adhesion_is_capped": "The calculated work to part is larger than the metal's own work of cohesion, so the work of adhesion is the latter. The work to part is the interface's, and a margin of under about 0.1 J/m² doesn't settle which would break first.", "run_times": ["search of a film's placings with PET-MAD (84 atoms): 42 s on 16 vCPUs (AMD EPYC).", "r²SCAN+rVV10 relaxation of a slab, 5 runs (28 to 84 atoms): 18 to 200 s each on 16 vCPUs (AMD EPYC, Intel Xeon)."]}